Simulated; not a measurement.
{"formula": "Na10Co4O9", "space_group": "P-1", "property": "band gap and magnetic moments under pressure", "method": {"name": "r²SCAN+U (U = 2.3 eV on Co), from cells of slightly less and more volume with the shape and atoms relaxed, at 0 K", "program": "dft", "known_error": "In our tests of r²SCAN on nine mostly stiff crystals without moments, the gap's dE/d ln V was on average 1.0 eV from the measured one and its dE/dP 7 meV per GPa, though a soft crystal's error per GPa can be many times that, and those tests say nothing of a magnet's slopes."}, "notes": ["The remaining notes are on the crystal's structure and ground state.", "In our tests on oxides, the gap in r²SCAN with a U missed measured ones by 0.5 eV on average, and was about as often too wide as too narrow.", "r²SCAN+U can choose the wrong magnetic order, or give one to a crystal that really has none."], "caution": "The crystal's structure or ground state is in some doubt; see the notes after the results.", "structure": {"cell": {"a": 8.343, "b": 8.37, "c": 11.277, "alpha": 86.58, "beta": 70.67, "gamma": 61.1}, "sites": [["Na", "2i", 0.0103, 0.1287, 0.355], ["Na", "2i", 0.1107, 0.7187, 0.8747], ["Na", "2i", 0.1401, 0.1744, 0.6169], ["Na", "2i", 0.1535, 0.3865, 0.3862], ["Na", "2i", 0.1739, 0.8434, 0.1296], ["Na", "2i", 0.2585, 0.4728, 0.6181], ["Na", "2i", 0.3451, 0.0818, 0.1273], ["Na", "2i", 0.3777, 0.3331, 0.864], ["Na", "2i", 0.4774, 0.9246, 0.3775], ["Na", "2i", 0.4974, 0.3856, 0.1083], ["Co", "2i", 0.0619, 0.5374, 0.1417], ["Co", "2i", 0.2419, 0.0368, 0.8502], ["Co", "2i", 0.2955, 0.6806, 0.3589], ["Co", "2i", 0.4214, 0.7496, 0.6477], ["O", "2i", 0.0592, 0.3427, 0.2252], ["O", "2i", 0.092, 0.667, 0.4734], ["O", "2i", 0.1582, 0.9368, 0.7468], ["O", "2i", 0.2038, 0.2575, 0.7807], ["O", "2i", 0.2536, 0.5667, 0.0253], ["O", "2i", 0.3112, 0.8712, 0.2729], ["O", "2i", 0.3577, 0.9246, 0.9625], ["O", "2i", 0.3954, 0.21, 0.4673], ["O", "2i", 0.4423, 0.532, 0.7154]], "relaxed_in": "r²SCAN+U (U = 2.3 eV on Co)", "starting_structure": "a measured one from the Crystallography Open Database"}, "values": {"gap_slope_with_pressure_meV_per_GPa": 44.3, "gap_slope_with_log_volume_eV": -2.47, "least_direct_gap_slope_with_log_volume_eV": -2.28, "log_moment_slope_with_log_volume": 0.06, "hydrostatic_bulk_modulus_GPa": 55.8}, "ground_state": {"method": "r²SCAN+U", "program": "dft", "energy_above_hull_meV_per_atom": 0, "band_gap_eV": 2.2, "magnetic_order": "antiferromagnetic"}, "notes_on_the_results": {"notes": ["With 2% less and more volume (steps of 0.02 in ln V), and the shape and atoms relaxed, in the same magnetic order, the pressure changes by +1.16 and −1.07 GPa, which is a bulk modulus of 55.8 GPa. Each 1% of volume changes a by 0.29%, b by 0.27% and c by 0.43%, and the angles too.", "The r²SCAN+U gap changes by +49 meV when squeezed and by −50 meV when stretched, so dE/d ln V is −2.47 eV and dE/dP is 44.3 meV per GPa.", "The least direct gap changes by +45 meV when squeezed and by −46 meV when stretched, so its dE/d ln V is −2.28 eV and its dE/dP is 40.9 meV per GPa.", "The integral of the spin density's size, which is 0.53 μB per atom, changes by −0.12% when squeezed and by +0.11% when stretched, so d ln m/d ln V is 0.06.", "The remaining notes are on the crystal's structure and ground state.", "The lowest calculated mixture of competing phases rests on the fitted energy of Co, with which that metal's compounds are usually off by 0.1 eV for each of its atoms, and seldom by over 0.3. Alloys and other metal-rich compounds of Co are left out in r²SCAN+U, and one of them might lower the mixture."]}, "run_times": {"this_property": ["r²SCAN+U relaxation in a fixed cell, 9 runs (92 atoms, 40 k-points, spin-polarised): from 8.0 min to 17 min (both of those: 5 steps) on 16 vCPUs, summing to 1.9 h.", "r²SCAN+U single point with band energies, 3 runs (92 atoms, 40 k-points, bands at 46 k-points, spin-polarised): 4.1 to 7.4 min each on 16 vCPUs, summing to 17 min.", "Together these used 34 vCPU-hours."]}}